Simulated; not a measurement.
{"material": "ZrO2 with Lu on 12.5% of the cation sites and Ta on 12.5% of the cation sites, stress-free", "series": ["Fluorite oxides with 4 Lu on cation sites and 4 Ta on cation sites, in a cell of 32 formula units, stress-free: the host changes", "ZrO2 with 4 X on cation sites and 4 Ta on cation sites, in a cell of 32 formula units, stress-free: the element X changes", "ZrO2 with n Lu on cation sites and n Ta on cation sites, in a cell of 32 formula units, stress-free: the number n changes"], "method": "Plane-wave PAW DFT in our DFT code, with static nuclei, in a neutral periodic cell of 32 formula units, Zr24Lu4Ta4O64. Structures were searched with the learned potential PET-MAD, which also proposed the steps, and relaxed on r²SCAN+rVV10's forces at the k-point (¼, ¼, ¼). Values in r²SCAN, PBEsol and LDA are each relaxed again in that functional, on its own lattice, and HSE06's are single points on the r²SCAN+rVV10 structures. Energies, gaps and charges are taken on four k-points that include Γ, after a search for lower electronic states, which also tries spin in the main method, and in the others if the gap is narrow. A gap is between the last filled and the first empty level there, a defect's included. The smooth cutoff is centred at 570 eV, or 510 eV in HSE06. The cell's edges are free and its angles held, but for the monoclinic phase's own. The polar phase's long axis is a, its polar and spacer layers alternate along b, and its polar axis is c. Space groups are those of the pure oxides. Each phase was tested for a plateau by relaxing its atoms further, towards 0.001 eV/Å, and then its cell if they moved, and any fall of over 0.5 meV per formula unit was kept. The cations are in one fixed quasi-random arrangement. Coordinations are Hoppe's effective ones, with their weighted bond lengths. The search for the tetragonal phase leans against forms in which Hf and Zr lose their eighth bond, and of two searches for a sevenfold phase, one that keeps it whole is preferred to one that half collapses. Two cells' levels are lined up by the mean electrostatic potential at their O atoms. There is no vibrational, surface or interface energy.", "known_errors": ["The checks against measurements give mean differences, for r²SCAN+rVV10 unless another method is named. Our marks were set beforehand. A value's is in brackets, and changes between compositions or stresses have to be within 50% of their size, with 80% going the right way.", "The polar phase's lattice constants, against measured ones of HfO2 with Ce, Y or Zr and of ZrO2: 0.6% off on 16 values (mark 1%). This met our marks.", "The HSE06 gap, against a film of Hf0.5Zr0.5O2: 6% too high on 1 value (mark 10%). This met our marks.", "The tetragonal phase's energy over the monoclinic's at 0 K, against the heats of that change in hot HfO2 and ZrO2: 28% too high on 2 values (mark 30%); the change is 98% off. This missed our marks.", "Whether the dopants with which one lab found a high remanent polarisation (Y, La, Sr, Ba, Nd, Sm and Er) favour polar over monoclinic HfO2, at 6.25%, more than those with a low one (Al, Ga, In, Mg, Co and Ni): 42 of 42 pairs go the right way. This met our marks. The order within either group wasn't tested.", "Which way HfO2's phases move with more Y, Sr, Ba, Mg or Ce, against experiment: 5 of 6 go the right way. This met our marks. The wrong one is Mg's.", "Other dopants weren't checked, nor the effects of vacancies or strain.", "VASP's r²SCAN+rVV10 differs by 6% on 23 energies (of 36 meV per formula unit on average).", "In undoped crystals, on 33 energies (of 47 meV per formula unit on average), the differences from the RPA are 6% for r²SCAN+rVV10, 33% for r²SCAN, 13% for PBEsol, 35% for LDA and 50% for HSE06.", "A doped cell's stress-free phases are searched twice, the second time harder. So a lower form may remain.", "Another quasi-random arrangement of the dopants changed 84 energies between phases by 24% on average, and 28 meV per formula unit at most."], "energy_over_the_polar_phase_meV_per_formula_unit": {"monoclinic (P2₁/c)": {"r²SCAN+rVV10": -24.5, "r²SCAN": -39.8, "PBEsol": -43.1, "LDA": -31.1, "HSE06": -49.2, "methods_agree_on_the_sign": "yes"}, "antipolar orthorhombic (Pbca)": {"r²SCAN+rVV10": -14.5, "r²SCAN": -10.0, "PBEsol": -11.7, "LDA": -14.2, "HSE06": -7.1, "methods_agree_on_the_sign": "yes"}, "tetragonal (P4₂/nmc)": {"r²SCAN+rVV10": 4.4, "r²SCAN": 5.7, "PBEsol": 7.3, "LDA": -1.9, "HSE06": 5.4, "methods_agree_on_the_sign": "too close to tell"}}, "lowest_of_these": {"r²SCAN+rVV10": "monoclinic", "r²SCAN": "monoclinic", "PBEsol": "monoclinic", "LDA": "monoclinic", "HSE06": "monoclinic"}, "r²SCAN+rVV10_over_the_polar_phase_in_two_other_quasi_random_arrangements_searched_once_meV_per_formula_unit": [{"monoclinic": -35.6, "antipolar": -14.2, "tetragonal": 19.3}, {"monoclinic": -33.8, "antipolar": -14.1, "tetragonal": 11.9}], "changes": {"from": "ZrO2, stress-free", "the monoclinic (P2₁/c) phase's energy over the polar phase's, in meV per formula unit": {"r²SCAN+rVV10": 9.7, "r²SCAN": 10.6, "PBEsol": 9.6, "LDA": 8.4, "HSE06": 13.5, "methods_agree_on_the_sign": "yes"}, "the antipolar orthorhombic (Pbca) phase's energy over the polar phase's, in meV per formula unit": {"r²SCAN+rVV10": -0.7, "r²SCAN": 0.0, "PBEsol": -0.5, "LDA": -1.0, "HSE06": 0.3, "methods_agree_on_the_sign": "too close to tell"}, "the tetragonal (P4₂/nmc) phase's energy over the polar phase's, in meV per formula unit": {"r²SCAN+rVV10": -22.4, "r²SCAN": -24.7, "PBEsol": -18.7, "LDA": -12.0, "HSE06": -26.3, "methods_agree_on_the_sign": "yes"}, "the polar phase's gap, in eV": {"r²SCAN+rVV10": -0.4, "r²SCAN": -0.37, "PBEsol": -0.35, "LDA": -0.41, "HSE06": -0.35, "methods_agree_on_the_sign": "yes"}, "the polar phase's last filled and first empty levels, in eV": {"HSE06": [0.07, -0.27]}}, "phases": {"polar orthorhombic (Pca2₁)": {"search": "PET-MAD relaxed 51 starts, of which 50 kept this phase, and r²SCAN+rVV10 refined 2.", "r²SCAN+rVV10": {"a_b_c_A": [5.266, 5.058, 5.084], "volume_per_cation_site_A3": 33.85, "by_element": {"Lu": {"coordination": 6.7, "bond_A": 2.227, "bader_charge_e": 2.22}, "Zr": {"coordination": 6.7, "bond_A": 2.145, "bader_charge_e": 2.69}, "Ta": {"coordination": 6.5, "bond_A": 2.04, "bader_charge_e": 3.03}, "O": {"coordination": 3.3, "bond_A": 2.134, "bader_charge_e": -1.34}}, "mean_anion_shifts_from_fluorite_A": {"tetragonal_along_a": 0.357, "polar_along_c": 0.287, "antipolar_along_c": 0.281}, "rms_shift_from_the_pure_phase_A": 0.08}, "r²SCAN": {"a_b_c_A": [5.284, 5.069, 5.099]}, "PBEsol": {"a_b_c_A": [5.255, 5.049, 5.075]}, "LDA": {"a_b_c_A": [5.209, 5.013, 5.032]}, "gap_eV": {"r²SCAN+rVV10": 4.0, "r²SCAN": 4.03, "PBEsol": 3.52, "LDA": 3.49, "HSE06": 5.17}}, "monoclinic (P2₁/c)": {"search": "PET-MAD relaxed 51 starts, of which 51 kept this phase, and r²SCAN+rVV10 refined 2.", "r²SCAN+rVV10": {"a_b_c_A": [5.273, 5.119, 5.232], "angles_deg": [90.0, 90.0, 99.0], "volume_per_cation_site_A3": 34.88, "by_element": {"Lu": {"coordination": 6.7, "bond_A": 2.217, "bader_charge_e": 2.21}, "Zr": {"coordination": 6.7, "bond_A": 2.141, "bader_charge_e": 2.68}, "Ta": {"coordination": 6.5, "bond_A": 2.044, "bader_charge_e": 3.03}, "O": {"coordination": 3.4, "bond_A": 2.134, "bader_charge_e": -1.33}}}, "r²SCAN": {"a_b_c_A": [5.323, 5.147, 5.224], "angles_deg": [90.0, 90.0, 99.3]}, "PBEsol": {"a_b_c_A": [5.288, 5.123, 5.212], "angles_deg": [90.0, 90.0, 99.5]}, "LDA": {"a_b_c_A": [5.226, 5.077, 5.182], "angles_deg": [90.0, 90.0, 99.4]}, "gap_eV": {"r²SCAN+rVV10": 3.8, "r²SCAN": 3.82, "PBEsol": 3.31, "LDA": 3.29, "HSE06": 4.94}, "last_filled_and_first_empty_levels'_shifts_from_the_polar_phase_eV": {"HSE06": [-0.01, -0.24]}}, "antipolar orthorhombic (Pbca)": {"search": "PET-MAD relaxed 51 starts, of which 51 kept this phase, and r²SCAN+rVV10 refined 2.", "r²SCAN+rVV10": {"a_b_c_A": [5.251, 5.029, 5.085], "volume_per_cation_site_A3": 33.57, "by_element": {"Lu": {"coordination": 6.8, "bond_A": 2.229, "bader_charge_e": 2.22}, "Zr": {"coordination": 6.8, "bond_A": 2.148, "bader_charge_e": 2.69}, "Ta": {"coordination": 6.7, "bond_A": 2.048, "bader_charge_e": 3.04}, "O": {"coordination": 3.4, "bond_A": 2.137, "bader_charge_e": -1.34}}}, "r²SCAN": {"a_b_c_A": [5.261, 5.042, 5.1]}, "PBEsol": {"a_b_c_A": [5.242, 5.021, 5.076]}, "LDA": {"a_b_c_A": [5.203, 4.983, 5.033]}, "gap_eV": {"r²SCAN+rVV10": 3.88, "r²SCAN": 3.89, "PBEsol": 3.41, "LDA": 3.39, "HSE06": 5.07}, "last_filled_and_first_empty_levels'_shifts_from_the_polar_phase_eV": {"HSE06": [-0.06, -0.16]}}, "tetragonal (P4₂/nmc)": {"search": "PET-MAD relaxed 51 starts, of which 51 kept this phase, and r²SCAN+rVV10 refined 2.", "r²SCAN+rVV10": {"a_b_c_A": [5.108, 5.187, 5.091], "volume_per_cation_site_A3": 33.72, "by_element": {"Lu": {"coordination": 7.6, "bond_A": 2.278, "bader_charge_e": 2.24}, "Zr": {"coordination": 6.8, "bond_A": 2.156, "bader_charge_e": 2.7}, "Ta": {"coordination": 4.8, "bond_A": 1.948, "bader_charge_e": 3.0}, "O": {"coordination": 3.2, "bond_A": 2.135, "bader_charge_e": -1.34}}, "rms_shift_from_the_pure_phase_A": 0.19, "share_of_Hf_and_Zr_with_eight_bonds_of_those_that_vacancies_allow": 1}, "r²SCAN": {"a_b_c_A": [5.117, 5.215, 5.102]}, "PBEsol": {"a_b_c_A": [5.098, 5.17, 5.082]}, "LDA": {"a_b_c_A": [5.06, 5.105, 5.042]}, "gap_eV": {"r²SCAN+rVV10": 4.08, "r²SCAN": 4.13, "PBEsol": 3.6, "LDA": 3.51, "HSE06": 5.34}, "last_filled_and_first_empty_levels'_shifts_from_the_polar_phase_eV": {"HSE06": [-0.1, 0.07]}}, "non-polar orthorhombic (Pbcn)": {"search": "PET-MAD relaxed 51 starts, of which 49 kept this phase, and r²SCAN+rVV10 refined 2.", "not_found": "In r²SCAN+rVV10 it relaxed to a structure nearer to the tetragonal phase. It ended 0.18 Å rms from the pure tetragonal phase, with 0 atoms over 0.7 Å from its sites, and 9% of the way to the polar phase. That end lies at +4.4 meV per formula unit from the polar phase."}}, "r²SCAN+rVV10_structure_of_the_polar_phase": {"cell_A": [[10.532, 0.0, 0.0], [0.0, 10.115, 0.0], [0.0, 0.0, 10.168]], "fractional_positions": {"Lu": "0.0133 0.0080 0.0020; 0.4870 0.2420 0.2534; 0.5164 0.5052 0.5010; 0.7643 0.7448 0.9985", "Zr": "0.0174 0.0073 0.5011; 0.9872 0.2416 0.2523; 0.9884 0.2407 0.7521; 0.0134 0.5076 0.0011; 0.0149 0.5064 0.4998; 0.9832 0.7425 0.2508; 0.9819 0.7425 0.7503; 0.2358 0.0095 0.2470; 0.2348 0.0092 0.7506; 0.2650 0.2392 0.9985; 0.2693 0.2391 0.4985; 0.2334 0.5081 0.7534; 0.2651 0.7438 0.9995; 0.2643 0.7410 0.5010; 0.5166 0.0126 0.9994; 0.5154 0.0070 0.4966; 0.4842 0.2410 0.7481; 0.5150 0.5081 0.0005; 0.4858 0.7412 0.2501; 0.7359 0.0102 0.2486; 0.7366 0.0084 0.7532; 0.7644 0.2430 0.9997; 0.7652 0.2387 0.4978; 0.7653 0.7404 0.4977", "Ta": "0.2328 0.5094 0.2500; 0.4818 0.7414 0.7506; 0.7320 0.5111 0.2468; 0.7338 0.5090 0.7497", "O": "0.1347 0.1520 0.1295; 0.1182 0.1422 0.3759; 0.1345 0.1426 0.6251; 0.1230 0.1490 0.8723; 0.0688 0.4164 0.1888; 0.1867 0.4105 0.4203; 0.0675 0.4084 0.6784; 0.1834 0.4116 0.9325; 0.1401 0.6387 0.1292; 0.1155 0.6402 0.3743; 0.1353 0.6406 0.6250; 0.1139 0.6429 0.8774; 0.0727 0.9055 0.1871; 0.1859 0.9079 0.4335; 0.0699 0.9079 0.6789; 0.1918 0.9098 0.9286; 0.3781 0.1068 0.1222; 0.3670 0.0951 0.3776; 0.3845 0.1018 0.6264; 0.3701 0.1065 0.8736; 0.3123 0.3564 0.1826; 0.4336 0.3268 0.4441; 0.3171 0.3416 0.6831; 0.4341 0.3412 0.9332; 0.3823 0.6029 0.1279; 0.3567 0.6020 0.3710; 0.3896 0.6143 0.6330; 0.3656 0.6094 0.8755; 0.3215 0.8408 0.1761; 0.4361 0.8324 0.4321; 0.3207 0.8362 0.6866; 0.4403 0.8358 0.9207; 0.6363 0.1417 0.1222; 0.6232 0.1394 0.3786; 0.6338 0.1388 0.6268; 0.6153 0.1528 0.8755; 0.5779 0.4158 0.1768; 0.6910 0.4064 0.4139; 0.5760 0.4102 0.6914; 0.6892 0.4176 0.9245; 0.6345 0.6397 0.1292; 0.6228 0.6432 0.3709; 0.6399 0.6430 0.6337; 0.6078 0.6425 0.8677; 0.5680 0.9077 0.1778; 0.6829 0.9071 0.4308; 0.5633 0.8952 0.6813; 0.6809 0.9217 0.9267; 0.8800 0.1169 0.1300; 0.8694 0.1035 0.3773; 0.8861 0.1118 0.6260; 0.8622 0.1133 0.8728; 0.8182 0.3542 0.1840; 0.9372 0.3354 0.4365; 0.8145 0.3517 0.6846; 0.9381 0.3373 0.9368; 0.8813 0.6018 0.1288; 0.8629 0.5987 0.3718; 0.8789 0.6012 0.6244; 0.8627 0.5928 0.8672; 0.8224 0.8446 0.1861; 0.9365 0.8329 0.4348; 0.8168 0.8430 0.6757; 0.9351 0.8338 0.9197"}}, "run_times": ["one phase's search with PET-MAD, and its r²SCAN+rVV10 relaxations in our DFT code, 20 runs (96 atoms): 136 to 865 s each on 8 vCPUs (AMD EPYC, Intel Xeon).", "tighter r²SCAN+rVV10 relaxations of the phases in our DFT code, 12 runs (96 atoms): 53 to 550 s each on 8 vCPUs (AMD EPYC, Intel Xeon).", "r²SCAN+rVV10 single points in our DFT code, with a search for lower electronic states and Bader charges (96 atoms): 838 s on 16 vCPUs (AMD EPYC).", "the phases, bands and saddle relaxed again in r²SCAN, in our DFT code, with steps from PET-MAD (96 atoms): 1,480 s on 8 vCPUs (AMD EPYC).", "tighter r²SCAN relaxations of the phases in our DFT code (96 atoms): 633 s on 8 vCPUs (Intel Xeon).", "r²SCAN single points in our DFT code, with a search for lower electronic states (96 atoms): 304 s on 16 vCPUs (AMD EPYC).", "the phases, bands and saddle relaxed again in PBEsol, in our DFT code, with steps from PET-MAD (96 atoms): 2,031 s on 8 vCPUs (AMD EPYC).", "tighter PBEsol relaxations of the phases in our DFT code (96 atoms): 316 s on 8 vCPUs (Intel Xeon).", "PBEsol single points in our DFT code, with a search for lower electronic states (96 atoms): 72 s on 16 vCPUs (Intel Xeon).", "the phases, bands and saddle relaxed again in LDA, in our DFT code, with steps from PET-MAD (96 atoms): 3,180 s on 8 vCPUs (AMD EPYC).", "tighter LDA relaxations of the phases in our DFT code (96 atoms): 190 s on 8 vCPUs (AMD EPYC).", "LDA single points in our DFT code, with a search for lower electronic states (96 atoms): 125 s on 16 vCPUs (Intel Xeon).", "HSE06 single points in our DFT code, with a search for lower electronic states (96 atoms): 2,741 s on 16 vCPUs (Intel Xeon).", "r²SCAN+rVV10 single points in our DFT code, with a search for lower electronic states, 3 runs (96 atoms): 96 to 193 s each on 16 vCPUs (AMD EPYC, Intel Xeon 6975P-C).", "HSE06 single points in our DFT code, with a search for lower electronic states (96 atoms): 72 s on one H100."]}